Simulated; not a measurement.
{"formula": "HfS2", "space_group": "P-3m1", "property": "phonon spectrum", "method": {"name": "harmonic phonons by finite displacements in r²SCAN+rVV10", "program": "The DFT code for the forces and phonopy 4.13 for the interpolation, with our own scripts for the force constants and sums", "known_error": "In our tests of r²SCAN on insulators without moments, the highest optical frequency at Γ, without any longitudinal shift, was typically 1.3% from the measured one (91 crystals) and the entropy at 298 K 1.2% (62), with nine in ten within about 6 and 4%, but one soft polar mode was 30% too low."}, "notes": ["The force constants are from frozen waves at 13 distinct wavevectors, on a superlattice that is at least 14 Å across.", "The LO–TO splitting is from Born charges and ε∞ found by perturbation theory with r²SCAN.", "The sums over the modes are given whether or not the crystal survives to each temperature, and leave out anharmonicity and thermal expansion.", "An instability between the calculated wavevectors could be missed, as could a weak one to a uniform strain.", "The Debye temperature is that of a Debye spectrum with the same mean frequency, and can lie far from the usual one, which rests on the sound waves.", "The dispersion's lines are in the reciprocal axes of the conventional cell, and run from Γ up to the wave that doubles the primitive cell. A point with * is interpolated, which is least sure for the lowest branches, and can make a real mode imaginary. At ζ = 0 the longitudinal modes have their shift for that direction.", "The values leave out spin–orbit coupling.", "The remaining notes are on the crystal's structure and ground state.", "The gap in r²SCAN+rVV10 is typically 20 to 30% too narrow, by our tests."], "caution": "The crystal's structure or ground state is in some doubt; see the notes after the results.", "structure": {"cell": {"a": 3.63, "c": 5.879}, "sites": [["Hf", "1a", 0, 0, 0], ["S", "2d", "1/3", "2/3", 0.2446]], "relaxed_in": "r²SCAN+rVV10", "starting_structure": "a calculated one from the Materials Project"}, "values": {"has_imaginary_modes": false, "highest_frequency_cm-1": 341, "optical_frequencies_at_gamma_cm-1": [158, 158, 264, 264, 310, 335], "frequencies_at_zone_boundary_cm-1": {"A": [23, 23, 46, 163, 163, 262, 262, 327, 334], "L": [58, 83, 151, 215, 254, 262, 287, 308, 340], "M": [60, 83, 154, 217, 251, 266, 286, 312, 337]}, "dispersion_cm-1": {"(ζ, 0, 0)": {"ζ = 0": [0, 0, 0, 158, 264, 264, 310, 315, 335], "ζ = 1/8*": [22, 41, 68, 170, 262, 262, 306, 317, 332], "ζ = 1/4": [44, 64, 115, 194, 256, 257, 298, 324, 327], "ζ = 3/8*": [58, 78, 143, 210, 255, 258, 291, 315, 336], "ζ = 1/2": [60, 83, 154, 217, 251, 266, 286, 312, 337]}, "(ζ, ζ, 0)": {"ζ = 0": [0, 0, 0, 158, 264, 264, 310, 315, 335], "ζ = 1/6*": [48, 76, 124, 215, 252, 258, 301, 318, 323], "ζ = 1/4": [57, 107, 146, 245, 253, 261, 301, 308, 328], "ζ = 1/3*": [57, 138, 138, 248, 262, 262, 303, 303, 334], "ζ = 1/2": [60, 83, 154, 217, 251, 266, 286, 312, 337]}, "(0, 0, ζ)": {"ζ = 0": [0, 0, 0, 158, 158, 264, 264, 329, 335], "ζ = 1/8*": [9, 9, 17, 159, 159, 264, 264, 329, 335], "ζ = 1/4": [17, 17, 32, 161, 161, 263, 263, 328, 334], "ζ = 3/8*": [21, 21, 42, 162, 162, 262, 262, 328, 334], "ζ = 1/2": [23, 23, 46, 163, 163, 262, 262, 327, 334]}}, "density_of_states": {"bin_width_cm-1": 20, "percent_of_modes": [0, 1, 11, 4, 5, 3, 3, 5, 1, 2, 4, 3, 19, 6, 7, 12, 13, 0]}, "mean_frequency_cm-1": 214, "mean_frequency_by_element_cm-1": {"Hf": 112, "S": 265}, "debye_temperature_of_the_mean_frequency_K": 411, "widest_gap_cm-1": 0, "zero_point_energy_meV_per_atom": 39.9, "vibrational_free_energy_meV_per_atom": {"50 K": 39, "100 K": 36, "200 K": 20, "298 K": -6, "600 K": -127, "1000 K": -346}, "vibrational_entropy_J_per_K_mol_atoms": {"50 K": 3.6, "100 K": 9.6, "200 K": 21.0, "298 K": 29.5, "600 K": 46.0, "1000 K": 58.6}, "isochoric_heat_capacity_J_per_K_mol_atoms": {"50 K": 5.6, "100 K": 12.4, "200 K": 20.0, "298 K": 22.5, "600 K": 24.3, "1000 K": 24.7}, "isochoric_specific_heat_at_298_K_J_per_g_K": 0.278, "mean_on_site_force_constant_N_per_m": {"Hf": 190, "S": 140}, "rms_displacement_along_one_axis_at_298_K_Å": {"Hf": 0.093, "S": 0.09}, "rms_displacement_along_one_axis_at_0_K_Å": {"Hf": 0.034, "S": 0.048}, "rms_displacement_by_axis_at_298_K_Å": {"Hf": {"c": 0.121, "perpendicular to c": 0.075}, "S": {"c": 0.099, "perpendicular to c": 0.085}}}, "measured": ["Measured: highest zone-centre phonon 340.2 cm⁻¹ (1T, 300 K, Raman scattering)."], "ground_state": {"method": "r²SCAN+rVV10", "program": "dft", "energy_above_hull_meV_per_atom": 0, "magnetic_order": "none"}, "notes_on_the_results": {"notes": ["The optical frequencies at Γ are without the shift of the longitudinal modes, which takes none above the highest.", "The zone's boundary is listed only where a wave doubles the cell. The softest mode there has 76% of its kinetic energy on Hf and 24% on S, and moves the atoms mostly perpendicular to c.", "The spectrum has no gap wider than 6 cm⁻¹.", "The remaining notes are on the crystal's structure and ground state.", "Only estimates put some other structures of this formula higher, so one may still be lower. They rest on stored DFT results in the DFT code's r²SCAN, shifted by a fit to the scale of the DFT code's r²SCAN+rVV10. Only the shift depends on structures that a learned potential relaxed."]}, "run_times": {"this_property": ["r²SCAN+rVV10 single point, 5 runs (3 atoms, 576 k-points): 11 to 51 s each on 4 vCPUs (AMD EPYC), summing to 3.5 min.", "r²SCAN+rVV10 single point, 39 runs: from 19 s (6 atoms, 288 k-points) to 2.3 min (12 atoms, 144 k-points) on 16 vCPUs, summing to 33 min.", "r²SCAN DFPT permittivity and Born charges with their ground state (3 atoms, 288 k-points, 288-point k-mesh for the field's response in a reduced basis): 1.7 min on 4 vCPUs (AMD EPYC).", "phonopy, phonon spectrum and thermal properties from given force constants (3 atoms): 2 s on 4 vCPUs (AMD EPYC).", "phonopy, phonon density of states from given force constants (3 atoms): 1 s on 4 vCPUs (AMD EPYC).", "phonopy, phonon dispersion from given force constants (3 atoms): 1 s on 4 vCPUs (AMD EPYC).", "Together these used 9.3 vCPU-hours."]}}